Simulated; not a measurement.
{"formula": "FeTaO4", "space_group": "Cmm2", "property": "magnetic ordering temperature, exchange couplings and magnons", "method": {"name": "r²SCAN linear response, with a classical Monte Carlo", "program": "The DFT code and UppASD 6.0.2"}, "notes": ["These values belong to the calculated collinear order, which may well not be the real one, and another order would have others.", "The spins are turned slightly, with all the electrons free to relax, and the energy is mapped on E = −Σ J e·e over pairs of unit vectors, so a positive J favours parallel spins.", "The response leaves out the U with which the crystal was relaxed.", "The model leaves out anisotropy, which can hold a collinear order against a small gain.", "The Curie–Weiss temperature is much rougher than an ordering temperature, and can have the wrong sign where couplings compete.", "A coupling's neighbours are the number of such pairs that an atom of its first site has, on average.", "With the same couplings, quantum spins S would have mean-field and Curie–Weiss temperatures (S + 1)/S times as large as these classical ones.", "An element's sites are numbered as they come in the structure.", "The values leave out spin–orbit coupling.", "The remaining notes are on the crystal's structure and ground state.", "In our tests on oxides, the gap in r²SCAN with a U missed measured ones by 0.5 eV on average, and was about as often too wide as too narrow.", "r²SCAN+U can choose the wrong magnetic order, or give one to a crystal that really has none."], "caution": "Some of these results are doubtful; see the notes after them.", "values": {"curie_temperature_K": null, "mean_field_temperature_K": 460, "curie_weiss_temperature_K": -407, "model_keeps_the_order": false, "magnon_bandwidth_meV": null, "mean_spins_with_what_they_induce_μB": {"Fe1": 4.97, "Fe2": 4.84, "Fe3": 4.87}, "chief_couplings": [{"pair": "Fe1–Fe2", "distance_Å": 2.97, "neighbours": 1, "spins": "opposed", "J_meV": -6.3}, {"pair": "Fe1–Fe2", "distance_Å": 5.54, "neighbours": 4, "spins": "opposed", "J_meV": -1.2}, {"pair": "Fe1–Fe2", "distance_Å": 6.19, "neighbours": 1, "spins": "opposed", "J_meV": -0.6}, {"pair": "Fe2–Fe3", "distance_Å": 3.65, "neighbours": 2, "spins": "opposed", "J_meV": -29.9}, {"pair": "Fe2–Fe3", "distance_Å": 3.67, "neighbours": 2, "spins": "opposed", "J_meV": -33.6}, {"pair": "Fe3–Fe3", "distance_Å": 6.59, "neighbours": 2, "spins": "parallel", "J_meV": -4.2}, {"pair": "Fe1–Fe1", "distance_Å": 6.65, "neighbours": 2, "spins": "parallel", "J_meV": -4.9}, {"pair": "Fe2–Fe2", "distance_Å": 6.65, "neighbours": 2, "spins": "parallel", "J_meV": -3.5}]}, "measured": ["Measured on FeTaO4 (P42/mnm): Curie-Weiss temperature -456 K."], "structure": {"cell": {"a": 6.588, "b": 6.646, "c": 9.163}, "sites": [["Fe", "2a", 0, 0, 0], ["Fe", "2a", 0, 0, 0.3242], ["Fe", "2b", 0, 0.5, 0.4948], ["Ta", "2a", 0, 0, 0.6532], ["Ta", "2b", 0, 0.5, 0.1744], ["Ta", "2b", 0, 0.5, 0.8337], ["O", "4d", 0.1985, 0, 0.5007], ["O", "4d", 0.1984, 0, 0.8253], ["O", "4d", 0.2004, 0, 0.1602], ["O", "4e", 0, 0.3007, 0.6689], ["O", "4e", 0, 0.3021, 0.3271], ["O", "4e", 0, 0.3067, 0.9946]], "relaxed_in": "r²SCAN+U (U = 2.5 eV on Fe)", "starting_structure": "a calculated one from the Alexandria database"}, "ground_state": {"method": "r²SCAN+U", "program": "dft", "energy_above_hull_meV_per_atom": 17, "magnetic_order": "ferrimagnetic", "kind_of_order_is_decided_in_this_method": false}, "notes_on_the_results": {"notes": ["In this calculation it is an insulator. The moments on O2 (0.11 μB) and O4 (0.10 μB) count as induced, and not as spins. Induced moments are by Hirshfeld's partitioning.", "All of one atom's couplings add up to: Fe1 +5.06, Fe2 +135, Fe3 +118 meV. In such a sum each counts as positive where it favours this order. The model fades them out between 7 and 14 Å, and each sum is of the faded ones, though the chief couplings are given whole. In the model, parallel spins lie 96 meV per spin above this order, with the structure held.", "Cooled in UppASD, the model ends in a spiral or canted state, 0.21 meV per spin below this order. That gain is 0.5% of the cooled state's energy. In that state the Fe1–Fe2 pairs at 2.97 Å that are opposed in this order have a mean cosine of −0.76, and the Fe1–Fe1 pairs at 6.65 Å that are parallel in this order have a mean cosine of +0.16.", "In a classical Monte Carlo (UppASD) the cooled state orders at 183 K, against 460 K in mean field. Since that state isn't the collinear order that was calculated, only the mean-field figure, which is nearly the same for both, is given as a value. In one direction its order has next to no stiffness, since its layers or chains are hardly coupled or since couplings cancel, and a lone layer or chain of such spins never quite orders. So the Monte Carlo's figure is only an estimate: the temperature at which the order spreads across the finite sample that was simulated, or across one of its layers. Whether and where the real crystal orders would depend on its anisotropy and on quantum fluctuations, which are left out. In a ferrimagnet the Curie–Weiss temperature describes only the susceptibility far above the transition, and says little about the transition itself.", "The response is on a k-mesh of 108 points, with a smearing of 0.05 eV.", "For Cr, Mn, Fe and Ni, r²SCAN's couplings are usually too strong (judging by Alaei et al., arXiv:2504.15764). Classical spins order too low, which partly hides that in the temperature.", "The remaining notes are on the crystal's structure and ground state.", "The crystal lies 17 meV per atom above another structure of this formula, one from the Materials Project in space group P2/c.", "The magnetic order is undecided, since the lowest states are too close to rank with confidence.", "The gap depends on the order: in r²SCAN+U and on the same k-points, another state, with opposed spins and no net moment, has a gap that is 0.10 eV wider."]}, "run_times": {"this_property": ["r²SCAN single point (18 atoms, 64 k-points, spin-polarised, light settings): 29 s on 4 vCPUs (Intel Xeon).", "r²SCAN single point with exchange couplings (18 atoms, 108 k-points, spin-polarised): 3.8 min on 16 vCPUs (Intel Xeon).", "UppASD, classical Heisenberg Monte Carlo temperature scan with the model's ground state (3 spins and 262 couplings per cell, supercells of some thousands of spins): 4.3 min on 2 vCPUs (Intel Xeon).", "Together these used 71 vCPU-minutes."]}}